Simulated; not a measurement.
{"formula": "C7H8O2S", "space_group": "P2_1/c", "property": "effective masses", "method": {"name": "r²SCAN+rVV10 without spin–orbit coupling or phonons, as the bare bands' conductivity masses, averaged over each edge's carriers at 300 K", "program": "The DFT code and BoltzTraP2 26.3.1"}, "notes": ["A carrier's mass is the harmonic mean over directions.", "The distance to the next band is the least at one k-point, among the states within 0.1 eV of the edge.", "A density-of-states mass gives the effective density of states at 300 K, and can lie under the conductivity mass where a band isn't parabolic.", "Values are capped at 50 mₑ. A heavier mass is only rough, and the interpolation's noise can make it far too light.", "Coordinates of k are in the reciprocal axes of the conventional cell.", "The remaining notes are on the crystal's structure and ground state.", "In a crystal of molecules, the gap in r²SCAN+rVV10 was typically 35 to 45% narrower than by G₀W₀ in our tests."], "structure": {"cell": {"a": 7.989, "b": 8.964, "c": 10.316, "beta": 111.83}, "sites": [["C", "4e", 0.0305, 0.238, 0.1234], ["C", "4e", 0.291, 0.6344, 0.7587], ["C", "4e", 0.3089, 0.7489, 0.8543], ["C", "4e", 0.3822, 0.1838, 0.5196], ["C", "4e", 0.3981, 0.069, 0.614], ["C", "4e", 0.4388, 0.5441, 0.7756], ["C", "4e", 0.4706, 0.7255, 0.4654], ["H", "4e", 0.0783, 0.1697, 0.6965], ["H", "4e", 0.0345, 0.72, 0.9828], ["H", "4e", 0.1401, 0.1625, 0.1292], ["H", "4e", 0.1642, 0.6168, 0.6721], ["H", "4e", 0.2546, 0.2031, 0.4349], ["H", "4e", 0.2824, -0.0011, 0.6017], ["H", "4e", 0.427, 0.0451, 0.2017], ["H", "4e", 0.4816, 0.6348, 0.5373], ["O", "4e", 0.04, 0.599, 0.1815], ["O", "4e", 0.1842, 0.5066, 0.4249], ["S", "4e", 0.1234, 0.6317, 0.3296]], "relaxed_in": "r²SCAN+rVV10", "starting_structure": "a measured one from the Crystallography Open Database"}, "values": {"electron_mass_mₑ": 7.5, "electron_masses_by_direction_mₑ": {"along b": 5.3, "at 13° from the normal to the bc plane": 7.0, "at 13° from c": 14}, "electron_density_of_states_mass_mₑ": 6.5, "effective_density_of_conduction_states_at_300_K_per_cm3": 4.2e+20, "conduction_bottom_at": "Γ", "distance_to_the_next_conduction_band_eV": 0.0, "hole_mass_mₑ": 10, "hole_masses_by_direction_mₑ": {"along c": 5.7, "along b": 10, "normal to the bc plane": "over 50"}, "hole_density_of_states_mass_mₑ": 12, "effective_density_of_valence_states_at_300_K_per_cm3": 1.1e+21, "valence_top_at": "zone-boundary point k = (0.5, 0, 0)", "distance_to_the_next_valence_band_eV": 0.0}, "ground_state": {"method": "r²SCAN+rVV10", "program": "dft", "energy_above_hull_meV_per_atom": 194, "magnetic_order": "none"}, "notes_on_the_results": {"notes": ["Holes, whose edge lies at the zone-boundary point k = (0.5, 0, 0): 5.65 mₑ along c, 9.96 along b and 88 normal to the bc plane, with a harmonic mean of 10.4. Their density-of-states mass, with all bands and valleys, is 12.5 mₑ. At the edge's own wavevector, the next band lies 0.18 eV lower. Among the states within 0.1 eV of the edge, that vertical distance falls to zero.", "The remaining notes are on the crystal's structure and ground state.", "Its volume ends 8% smaller than in the measured structure from which it began. The calculation leaves out thermal and zero-point expansion."], "on_the_method": {"known_error": "We have no test on crystals of molecules or on bands as narrow as its electrons' and holes', whose masses depend strongly on the functional, and whose real carriers often hop as small polarons."}}, "run_times": {"this_property": ["r²SCAN+rVV10 single point with band energies, 7 runs (72 atoms, 16 k-points): from 10 s (bands at 28 k-points) to 66 s (bands at 320 k-points) on 16 vCPUs, summing to 3.9 min.", "BoltzTraP2, band interpolation and Boltzmann transport (72 atoms, 12 bands, 405 irreducible k-points): 11 s on 4 vCPUs (AMD EPYC).", "Together these used 63 vCPU-minutes."]}}